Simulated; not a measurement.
{"formula": "GeB2O5", "space_group": "P1", "property": "electric field gradients and quadrupole couplings", "method": {"name": "r²SCAN+rVV10", "program": "dft", "known_error": "In our tests on 74 crystals, 83 quadrupole couplings of various elements lay typically 10% from the measured ones, and within 25% four times in five, though small ones can be far off."}, "notes": ["The gradients are for atoms at rest. Vzz is the tensor's principal value of largest size. A coupling is the size of eQVzz/h, for the isotope's tabulated quadrupole moment Q (Stone, IAEA, INDC(NDS)-0833, 2021). A site's number counts its element's sites in the structure's order.", "The remaining notes are on the crystal's structure and ground state.", "The gap in r²SCAN+rVV10 is typically 20 to 30% too narrow, by our tests."], "caution": "Some of these results are doubtful; see the notes after them.", "structure": {"cell": {"a": 4.942, "b": 5.247, "c": 4.454, "alpha": 87.16, "beta": 71.11, "gamma": 67.9}, "sites": [["Ge", "1a", 0, 0, 0], ["B", "1a", 0.6143, 0.8523, 0.811], ["B", "1a", 0.9038, 0.5314, 0.1252], ["O", "1a", 0.3656, 0.9027, 0.7079], ["O", "1a", 0.7433, 0.5968, 0.913], ["O", "1a", 0.7078, 0.063, 0.834], ["O", "1a", 0.9724, 0.2734, 0.2312], ["O", "1a", 0.9944, 0.717, 0.233]], "relaxed_in": "r²SCAN+rVV10", "starting_structure": "a calculated one from the Alexandria database"}, "values": {"sites": {"Ge": {"Vzz_1e21_V_per_m2": -5.8, "asymmetry": 0.88, "isotope": "73Ge", "quadrupole_coupling_size_MHz": 27.5, "highest_NQR_line_MHz": 4.28}, "B1": {"Vzz_1e21_V_per_m2": 2.78, "asymmetry": 0.1, "Vzz_axis": "at 86° to its shortest bond (to O)", "isotope": "11B", "quadrupole_coupling_size_MHz": 2.73, "highest_NQR_line_MHz": 1.36}, "B2": {"Vzz_1e21_V_per_m2": 2.56, "asymmetry": 0.15, "Vzz_axis": "at 89° to its shortest bond (to O)", "isotope": "11B", "quadrupole_coupling_size_MHz": 2.51, "highest_NQR_line_MHz": 1.26}, "O1": {"Vzz_1e21_V_per_m2": -11.3, "asymmetry": 0.94, "isotope": "17O", "quadrupole_coupling_size_MHz": 6.97, "highest_NQR_line_MHz": 1.86}, "O2": {"Vzz_1e21_V_per_m2": 9.02, "asymmetry": 0.66, "isotope": "17O", "quadrupole_coupling_size_MHz": 5.58, "highest_NQR_line_MHz": 1.56}, "O3": {"Vzz_1e21_V_per_m2": 10.0, "asymmetry": 0.09, "isotope": "17O", "quadrupole_coupling_size_MHz": 6.2, "highest_NQR_line_MHz": 1.86}, "O4": {"Vzz_1e21_V_per_m2": 10.7, "asymmetry": 0.4, "isotope": "17O", "quadrupole_coupling_size_MHz": 6.6, "highest_NQR_line_MHz": 1.92}, "O5": {"Vzz_1e21_V_per_m2": 9.41, "asymmetry": 0.48, "isotope": "17O", "quadrupole_coupling_size_MHz": 5.82, "highest_NQR_line_MHz": 1.68}}}, "ground_state": {"method": "r²SCAN+rVV10", "program": "dft", "energy_above_hull_meV_per_atom": 125, "magnetic_order": "none"}, "notes_on_the_results": {"notes": ["By Löwdin's projections, B1's p orbital along the axis of Vzz holds 0.49 electrons, and the two across it 0.61 each on average; B2's p orbital along the axis of Vzz holds 0.49 electrons, and the two across it 0.61 each on average. These counts move charge from anions to cations, so they compare only between sites with like neighbours, and to about 0.03 electron. In our tests an imbalance of under 0.2 electron followed the gradient poorly.", "Where the asymmetry is near 1, Vzz's sign and axis say little.", "The remaining notes are on the crystal's structure and ground state.", "The crystal's relaxation moved far from the starting structure."]}, "run_times": {"this_property": ["r²SCAN+rVV10 single point with electric field gradients (8 atoms, 392 k-points): 9 s on 16 vCPUs (AMD EPYC).", "r²SCAN+rVV10 single point (8 atoms, 392 k-points): 13 s on 16 vCPUs (AMD EPYC).", "Together these used 5.9 vCPU-minutes."]}}